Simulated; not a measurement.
{"material": "amorphous In₈₃Sn₁₇ oxide", "nominal_atomic_percent": {"In": 32.11, "O": 61.32, "Sn": 6.58}, "how_its_cells_were_made": "The learned potential PET-MAD-S 1.6 cooled 6 melts of about 100 atoms (starting temperature 3100 to 3400 K) at 71 to 230 K/ps, with its pressure corrected to DFT's, to 45% of their starting temperature, and then to 300 K in a few ps. VASP, in r²SCAN+rVV10 without spin, then relaxed each glass's atoms and volume at 0 K. Springs kept the hot anions from pairing. So fast a quench leaves more disorder than a real glass has, and the composition may really crystallise or unmix.", "remarks": ["Some of these results are doubtful; see the notes after them."], "cell": "Number 2 of 5. One cell's values scatter about the glass's.", "atoms_in_the_cell": {"In": 32, "O": 60, "Sn": 6}, "structure": {"method": "A learned potential's quench, last relaxed in r²SCAN+rVV10 by our DFT code.", "cubic_cell_side_angstrom": 10.811, "positions_angstrom": {"In": [[8.52, 3.89, 1.01], [3.94, 8.13, 8.42], [1.43, 7.51, 3.28], [3.98, 10.4, 5.03], [9.57, 7.1, 6.13], [1.2, 1.75, 6.4], [6.44, 8.96, 3.18], [3.63, 8.03, 0.73], [1.07, 10.7, 2.88], [9.26, 8.56, 0.77], [7.31, 1.8, 7.28], [6.86, 5.43, 6.58], [3.69, 5.2, 8.42], [5.85, 2.89, 10.46], [3.25, 4.69, 2.68], [9.55, 1.13, 10.4], [1.29, 9.47, 5.92], [0.69, 5.82, 0.44], [1.36, 10.09, 10.52], [9.19, 3.22, 4.43], [3.98, 0.51, 8.42], [9.64, 10.21, 7.93], [6.31, 4.74, 3.38], [0.96, 7.08, 8.51], [10.09, 3.78, 8.09], [6.61, 10.17, 9.76], [6.18, 1.5, 3.35], [8.49, 6.17, 9.34], [9.18, 6.37, 3.17], [4.06, 6.98, 5.49], [1.31, 4.97, 5.51], [6.82, 8.87, 6.66]], "O": [[5.87, 1.31, 8.99], [3.06, 9.84, 7.16], [3.23, 1.78, 6.98], [8.53, 8.96, 5.41], [10.26, 7.39, 9.94], [8.23, 4.64, 7.92], [2.28, 1.41, 2.13], [2.06, 0.45, 4.84], [5.44, 9.47, 8.19], [0.29, 2.29, 0.36], [7.9, 7.22, 7.41], [8.58, 10.05, 10.16], [4.82, 10.58, 3.01], [10.03, 4.16, 2.55], [7.46, 7.55, 10.55], [4.7, 3.35, 3.9], [2.51, 9.65, 1.54], [7.66, 10.51, 7.61], [10.78, 8.51, 7.25], [5.83, 6.06, 4.83], [2.39, 6.6, 1.63], [8.44, 5.26, 4.9], [2.63, 6.98, 7.24], [3.94, 3.47, 9.59], [4.8, 9.92, 0.02], [1.76, 3.62, 3.83], [0.27, 0.18, 9.1], [10.55, 0.21, 6.19], [10.36, 1.44, 3.41], [2.73, 6.01, 4.24], [7.84, 2.11, 0.3], [6.05, 3.45, 6.79], [5.04, 4.89, 1.67], [0.01, 5.68, 7.21], [5.35, 7.69, 1.92], [6.84, 4.74, 10.33], [1.8, 5.28, 9.5], [5.13, 6.48, 7.39], [10.62, 10.24, 1.11], [0.03, 9.36, 4.03], [1.94, 4.02, 1.08], [7.61, 10.74, 3.29], [2.71, 8.59, 4.62], [5.43, 8.78, 5.12], [7.51, 3.08, 3.08], [2.29, 8.38, 9.77], [10.62, 7.12, 1.83], [5.21, 1.89, 1.36], [1.1, 2.81, 8.33], [3.21, 4.42, 6.45], [9.83, 4.73, 10.34], [8.28, 1.57, 5.39], [7.65, 5.61, 1.93], [5.39, 1.13, 5.41], [0.04, 6.54, 4.57], [9.08, 1.92, 8.41], [2.84, 0.98, 10.22], [10.73, 3.33, 5.91], [4.55, 6.76, 10.08], [8.27, 8.19, 2.6]], "Sn": [[0.76, 2.81, 2.31], [2.0, 2.99, 10.08], [6.11, 6.31, 0.61], [4.39, 2.91, 5.83], [9.2, 10.7, 4.55], [3.88, 0.44, 1.29]]}}, "density": {"method": "The volume that VASP's r²SCAN+rVV10 gave after the learned potential's quench.", "known_error": "It was 4% from the measured density (root mean square) in 45 oxide glasses and dense films.", "g_per_cm3": 7.03}, "thermal_conductivity": {"method": "Calculated by the harmonic theory of Allen and Feldman, in r²SCAN+rVV10 without spin, by our plane-wave PAW DFT code. That relaxed the cell's atoms again at its volume, to 0.003 eV/Å, and found its force constants by perturbation theory, at 500 eV and Γ. They were interpolated to 4×4×4 wavevectors, with the long-ranged forces of the Born charges. A mode's diffusivity sums its couplings to the others by the heat flux, and we gave that sum's delta function a Gaussian's standard deviation of 1 meV, which is four spacings of the lower half of the modes. The modes have Bose–Einstein statistics, and the structure is frozen at every temperature. Anharmonicity, the long free paths of sound waves, any electrons' heat and a film's interfaces are left out.", "known_error": "It usually reads low, and it failed its check on films. For about 55 bulk oxide glasses at room temperature, it gave a median 0.8 of the measured value, and 0.65 to 1.1 for eight in ten. About a quarter of those were measured as diffusivities, which we multiplied by our own heat capacities. For 19 oxide and nitride films the median was 0.8 too, but that range was 0.5 to 1.6, and it predicted the changes between one laboratory's films no better than assuming none. In–Zn and In–Ga–Zn oxides read 0.45 to 0.75, and no oxide of Hf or Zr could be checked. Other temperatures are nearly unchecked, and the cold values can be much lower still, as Si₃N₄'s was at 100 K.", "at_300_k_w_per_m_k": 0.832, "along_x_y_and_z_at_300_k_w_per_m_k": [0.926, 0.815, 0.755], "by_temperature_w_per_m_k": {"100 K": 0.458, "150 K": 0.608, "200 K": 0.712, "250 K": 0.783, "300 K": 0.832, "400 K": 0.89, "500 K": 0.921, "600 K": 0.939}}, "dielectric_response": {"method": "Perturbation theory in r²SCAN+rVV10 by our DFT code, on a shifted 2×2×2 mesh, with the ions' part from the harmonic modes at Γ. One soft mode can dominate that part in a cell.", "known_error": "These weren't themselves checked against measurements. In 356 oxide cells both constants were a median 2% above those of a method in VASP, whose static constant erred by about 25% against measured oxides. That one was 1.6 to 1.8 times too high for five of nine films with much La or Zr, and only 0.4 to 0.6 of the four highest measured constants, those of Nb₂O₅, SrTa₂O₆, LaLuO₃ and a bismuth borate.", "electronic_dielectric_constant": 4.6, "static_dielectric_constant": 17.6, "mean_born_charges_e": {"In": 3.31, "O": -2.18, "Sn": 4.09}}, "notes_on_the_results": {"remarks": ["3 of the 6 melts showed Bragg peaks at first, and ended amorphous only when cooled again, faster.", "1 of the 6 melts ended with crystallites or stacked layers, and is left out."]}, "run_times": ["r²SCAN+rVV10 relaxation, perturbation theory with a field and Allen–Feldman sums in our DFT code (98 atoms): 660 s on 16 vCPUs (AMD EPYC)."]}